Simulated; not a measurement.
{"formula": "CoGa2O4", "space_group": "P4_122", "property": "Bader charges", "method": {"name": "r²SCAN+U (U = 2.3 eV on Co), with Bader's analysis of the density", "program": "our DFT code", "known_error": "In our tests on over 100 crystals, our DFT code's and VASP's mean charges of an element differed by 0.01 e in the median, and by about 0.3 e at most, in perchlorates, where our DFT code's match a calculation with all the electrons."}, "notes": ["Sites are numbered by element in the order of the structure's list, and are given only where an element's atoms differ by 0.05 e or more.", "A Bader charge is not an oxidation state: in a salt it's usually smaller, and in an alloy it also counts how the atoms share the space.", "Our own script averages the atoms' charges, and gives any maximum of the density on a bond between two like atoms of a non-metal or metalloid to those atoms.", "The remaining notes are on the crystal's structure and ground state.", "In our tests on oxides, the gap in r²SCAN with a U missed measured ones by 0.5 eV on average, and was about as often too wide as too narrow.", "r²SCAN+U can choose the wrong magnetic order, or give one to a crystal that really has none."], "values": {"mean_charges_e": {"Co": 1.39, "Ga": 1.97, "O": -1.33}, "charges_of_unlike_sites_e": {"Ga1": 2.01, "Ga2": 1.93}, "mean_basin_volumes_Å3": {"Co": 8.6, "Ga": 7.8, "O": 11.9}}, "structure": {"cell": {"a": 5.898, "c": 8.257}, "sites": [["Co", "4a", 0, 0.2418, 0], ["Ga", "4b", 0.5, 0.2431, 0], ["Ga", "4c", 0.2567, 0.2567, 0.375], ["O", "8d", 0.0084, 0.2631, 0.748], ["O", "8d", 0.2619, 0.4858, 0.9895]], "relaxed_in": "r²SCAN+U (U = 2.3 eV on Co)", "starting_structure": "a calculated one from the Open Quantum Materials Database"}, "ground_state": {"method": "r²SCAN+U", "program": "our DFT code", "energy_above_hull_meV_per_atom": 14, "magnetic_order": "antiferromagnetic"}, "notes_on_the_results": {"notes": ["The remaining notes are on the crystal's structure and ground state.", "The crystal lies 14 meV per atom above another structure of this formula, one from the Materials Project in space group Fd-3m."]}, "run_times": {"this_property": ["Our DFT code, r²SCAN+U single point with Bader charges (56 atoms, 96 k-points, spin-polarised): 3.7 min on 16 vCPUs (AMD EPYC)."]}}